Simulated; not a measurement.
{"formula": "Ca4AgAl", "space_group": "P4/mmm", "property": "electric field gradients and quadrupole couplings", "method": {"name": "r²SCAN", "program": "dft", "known_error": "In our tests on 74 crystals, 83 quadrupole couplings of various elements lay typically 10% from the measured ones, and within 25% four times in five, though small ones can be far off."}, "notes": ["The gradients are for atoms at rest. Vzz is the tensor's principal value of largest size. A coupling is the size of eQVzz/h, for the isotope's tabulated quadrupole moment Q (Stone, IAEA, INDC(NDS)-0833, 2021). A site's number counts its element's sites in the structure's order."], "caution": "Some of these results are doubtful; see the notes after them.", "values": {"sites": {"Ca1": {"Vzz_1e21_V_per_m2": -0.16, "asymmetry": 0.0, "isotope": "43Ca", "quadrupole_coupling_size_MHz": 0.158, "highest_NQR_line_MHz": 0.034}, "Ca2": {"Vzz_1e21_V_per_m2": 0.38, "asymmetry": 0.0, "isotope": "43Ca", "quadrupole_coupling_size_MHz": 0.371, "highest_NQR_line_MHz": 0.079}, "Ag": {"Vzz_1e21_V_per_m2": -1.66, "asymmetry": 0.0}, "Al": {"Vzz_1e21_V_per_m2": -1.25, "asymmetry": 0.0, "Vzz_axis": "along c", "isotope": "27Al", "quadrupole_coupling_size_MHz": 4.43, "highest_NQR_line_MHz": 1.33}}}, "structure": {"cell": {"a": 3.707, "c": 13.562}, "sites": [["Ca", "2g", 0, 0, 0.3619], ["Ca", "2h", 0.5, 0.5, 0.1331], ["Ag", "1a", 0, 0, 0], ["Al", "1d", 0.5, 0.5, 0.5]], "relaxed_in": "r²SCAN", "starting_structure": "a calculated one from the Alexandria database"}, "ground_state": {"method": "r²SCAN", "program": "dft", "energy_above_hull_meV_per_atom": 52, "magnetic_order": "none"}, "notes_on_the_results": {"notes": ["At Al, a coarser mesh of k-points changes the gradient by 14%.", "By Löwdin's projections, Al's p orbital along the axis of Vzz holds 1.03 electrons, and the two across it 0.78 each on average. These counts move charge from anions to cations, so they compare only between sites with like neighbours, and to about 0.03 electron. In our tests such counts followed large changes of a gradient, but not always those of about 10%.", "At Ca1, Ca2 and Ag, a coarser mesh of k-points may change the gradient by up to a quarter, or by 0.04 × 10²¹ V/m² where it is small."]}, "run_times": {"this_property": ["r²SCAN single point with electric field gradients (6 atoms, 2,048 k-points): 8 s on 16 vCPUs (AMD EPYC).", "r²SCAN single point with electric field gradients (6 atoms, 972 k-points): 14 s on 4 vCPUs (AMD EPYC).", "r²SCAN single point (6 atoms, 484 k-points): 13 s on 4 vCPUs (AMD EPYC).", "Together these used 3.9 vCPU-minutes."]}}